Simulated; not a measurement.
{"formula": "BaGa", "space_group": "Pnma", "property": "electric field gradients and quadrupole couplings", "method": {"name": "r²SCAN", "program": "dft", "known_error": "In our tests on 74 crystals, 83 quadrupole couplings of various elements lay typically 10% from the measured ones, and within 25% four times in five, though small ones can be far off."}, "notes": ["The gradients are for atoms at rest. Vzz is the tensor's principal value of largest size. A coupling is the size of eQVzz/h, for the isotope's tabulated quadrupole moment Q (Stone, IAEA, INDC(NDS)-0833, 2021)."], "caution": "Some of these results are doubtful; see the notes after them.", "structure": {"cell": {"a": 10.767, "b": 4.587, "c": 5.679}, "sites": [["Ba", "4c", 0.154, 0.25, 0.0407], ["Ga", "4c", 0.4629, 0.25, 0.9311]], "relaxed_in": "r²SCAN", "starting_structure": "a calculated one from the Alexandria database"}, "values": {"sites": {"Ba": {"Vzz_1e21_V_per_m2": -6.17, "asymmetry": 0.88, "isotope": "137Ba", "quadrupole_coupling_size_MHz": 35.2, "highest_NQR_line_MHz": 19.8}, "Ga": {"Vzz_1e21_V_per_m2": 8.32, "asymmetry": 0.05, "Vzz_axis": "at 84° to its shortest bond (to Ga)", "isotope": "69Ga", "quadrupole_coupling_size_MHz": 34.4, "highest_NQR_line_MHz": 17.2}}}, "ground_state": {"method": "r²SCAN", "program": "dft", "energy_above_hull_meV_per_atom": 33, "magnetic_order": "none"}, "notes_on_the_results": {"notes": ["Among the atoms of Ga, Vzz lies along 2 different directions.", "By Löwdin's projections, Ga's p orbital along the axis of Vzz holds 0.68 electrons, and the two across it 0.80 each on average. These counts move charge from anions to cations, so they compare only between sites with like neighbours, and to about 0.03 electron. In our tests an imbalance of under 0.2 electron followed the gradient poorly.", "At Ba, a coarser mesh of k-points may change the gradient by up to a quarter, or by 0.04 × 10²¹ V/m² where it is small.", "Where the asymmetry is near 1, Vzz's sign and axis say little.", "The remaining notes are on the crystal's structure and ground state.", "Another structure of this formula, one built by analogy with a form of EuGa, in space group P-1, lies 28 meV per atom below the crystal."]}, "run_times": {"this_property": ["r²SCAN single point with electric field gradients, 2 runs (8 atoms): 11 s (640 k-points) and 21 s (1,430 k-points) on 16 vCPUs (Intel Xeon).", "r²SCAN single point (8 atoms, 336 k-points): 50 s on 4 vCPUs (Intel Xeon).", "Together these used 12 vCPU-minutes."]}}